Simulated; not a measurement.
{"material": "amorphous SiO₂/largely crystalline HfO₂ with an oxide layer of Bi, at 3.6×10¹⁴ cations/cm²", "family": "thinner and thicker dipole layers between amorphous silica and largely crystalline hafnia", "design": {"dopant": "Bi", "codopant": null, "share": 50, "cations": 4}, "added_cations_1e14_per_cm2": {"Bi": 3.63}, "method": "Learned potentials made this structure. NEP89 quenched the two films, and PET-MAD relaxed them, and then, with every mass set to 25 u, melted the middle of the stack at 5000 K, held it at 3200 K for 4.5 ps, cooled it to 1400 K in 9 ps and then to 100 K, and relaxed it. r²SCAN at 500 eV (PAW, Γ point, dipole correction) then relaxed it for up to 12 steps, towards 0.12 eV/Å. Atoms tagged 0 stayed where the potentials put them, and those tagged 2 moved as one body. The undoped stacks' and crystalline oxides' values were calculated beforehand in the DFT code, with the same PAW files. A threshold shift is the vacuum step of a blank, which is the same stack with a layer of HfO₂, less this stack's. The blank's layer has as many cations as this one. What HSE06 adds to the blank is taken from a blank with eight. No cell was tested for whether bonds still join the silica to the hafnia.", "check_against_measurements": "At this dose the method failed its check. With La, Al and Y, mean shifts from the blank were 0.165 V off, where predicting no shift gives 0.166, though the three came out in the measured order. From the stack with no layer, which wasn't the check's zero, they were 0.05 V off. The measured values were interpolated or scaled from other doses, and the other elements and quantities are unchecked at this one. No measured shift was compared for Bi.", "limits": "There is no silicon channel, gate metal or fixed charge, and the layer was put at the interface by hand. The potentials have no explicit long-range electrostatics. PET-MAD's energies favour large dipoles more than r²SCAN's do, so it probably exaggerates differences between layers. The slab's free faces can set its gap. The melt's height is fixed by an assumed volume for each oxide, which the added thickness mostly repeats.", "note": "This is one small glass. Its step scatters from glass to glass by 0.6 to 1.2 V, depending on the layer, so only the mean of many is a prediction. A state's shares are as the DFT code divides it among the atoms, and another division would give other shares.", "zero_of_the_shifts": "The blank only adds HfO₂ to HfO₂, which should shift nothing, yet its vacuum step lies 0.21 ± 0.05 V from that of the stack with no layer, for an unknown cause. So the zero of these shifts is unsure by about that much, and those from the blank were mostly more negative than the measured ones.", "threshold_shift_of_all_cells_V": {"mean": -0.483, "standard_error": 0.069, "cells": 128, "mean_from_the_stack_with_no_layer": -0.269}, "r2SCAN": {"vacuum_step_hafnia_less_silica_eV": -0.284, "slab_gap_eV": 3.92, "highest_filled_state_shares": {"Si": 0.0, "O": 0.94, "Hf": 0.03, "Bi": 0.03}, "lowest_empty_state_shares": {"Si": 0.01, "O": 0.48, "Hf": 0.08, "Bi": 0.42}, "threshold_shift_V": -1.159, "largest_force_left_eV_per_angstrom": 0.072, "dopants": {"Bi": {"effective_coordination_number": 3.48, "oxygen_bond_angstrom": 2.177, "share_of_its_oxygens_on_Si": 0.25, "share_of_its_oxygens_on_Hf": 0.75}}, "Si_O_Si_bridges": 46, "oxygens_on_one_Si": 4, "O_O_bonds": 0}, "structure_from_the_learned_potentials": {"cell_angstrom": [10.5, 10.5, 28.0], "elements": "Si O O O O O O Si O Si O O Si O Si Si O O O O O O O Si O Si Si Si O Si O O Si O Si O O O Si Si O O O O O O Si Si O O O O O O Si Si O O O O O Si Si O O O O Si O Si O Si Hf O O Hf O O Hf Hf Hf O O Hf O O Hf O O O O O O Hf Hf O O Hf O O O O O O O O Hf O O Hf O O Hf Hf O O Hf O O O O O O Hf O Hf O O O Hf O O O Hf Hf Hf Hf O O O O O Hf Hf O O Bi O Bi O Bi Bi O O", "tags": "1110101010101110100110010101011000111110100101100001110011010011010000012111122211122211212122121112111211122212212212112221211112122121212122221111111111", "positions_angstrom": [[6.477, 4.132, 11.807], [2.101, 0.151, 11.261], [0.961, 6.364, 13.071], [4.388, 4.452, 6.094], [2.454, 8.289, 12.203], [7.135, 4.186, 6.027], [1.782, 2.764, 11.798], [8.097, 5.47, 6.403], [9.686, 9.055, 17.45], [2.338, 1.19, 5.838], [6.503, 0.944, 9.836], [5.652, 2.505, 7.472], [5.594, 7.478, 9.642], [7.012, 6.694, 9.836], [10.123, 5.744, 12.347], [0.326, 8.301, 8.464], [8.044, 9.392, 11.028], [5.387, 7.601, 8.072], [7.51, 8.94, 7.005], [6.514, 2.602, 12.422], [9.917, 3.772, 18.708], [2.685, 3.723, 7.806], [7.8, 0.941, 7.596], [1.272, 3.862, 10.672], [9.202, 10.196, 5.45], [5.532, 1.368, 12.865], [0.176, 9.542, 5.781], [2.42, 7.06, 13.286], [9.549, 5.746, 5.702], [2.815, 1.583, 11.296], [9.17, 6.94, 11.791], [5.148, 8.707, 5.81], [6.307, 1.23, 8.243], [0.181, 9.492, 7.395], [1.575, 9.139, 11.128], [3.538, 5.976, 12.729], [9.523, 8.098, 9.393], [4.364, 6.715, 10.329], [7.32, 5.234, 9.162], [5.132, 10.328, 6.066], [6.758, 5.16, 13.0], [1.743, 5.409, 5.866], [5.978, 4.854, 8.308], [2.509, 4.9, 10.482], [0.517, 6.892, 7.673], [3.284, 1.868, 9.737], [3.839, 5.469, 11.191], [0.481, 6.482, 6.099], [0.49, 7.967, 5.314], [2.345, 2.781, 5.381], [3.814, 0.568, 5.521], [5.611, 8.963, 10.246], [1.54, 8.625, 9.563], [0.024, 4.778, 11.084], [2.765, 4.144, 6.236], [6.256, 7.944, 6.741], [7.455, 4.244, 10.463], [4.947, 4.307, 11.257], [8.501, 5.274, 7.978], [4.049, 1.613, 12.305], [6.557, 0.323, 5.403], [7.849, 10.387, 6.334], [6.618, 10.088, 10.774], [0.031, 9.128, 11.634], [1.267, 0.123, 5.209], [0.96, 2.91, 9.386], [5.297, 0.058, 7.692], [2.272, 2.344, 8.552], [1.971, 1.234, 7.422], [5.749, 4.013, 6.918], [7.004, 6.656, 6.123], [9.263, 8.349, 10.971], [9.921, 2.249, 22.356], [4.355, 7.648, 18.369], [8.054, 0.226, 15.42], [5.672, 5.915, 18.553], [1.919, 2.478, 17.157], [3.524, 3.997, 22.782], [2.081, 7.496, 21.261], [4.672, 5.746, 22.349], [6.179, 9.736, 15.354], [10.054, 1.901, 14.115], [6.782, 5.558, 16.807], [9.92, 5.748, 22.364], [5.921, 5.747, 20.764], [5.963, 0.496, 22.73], [0.518, 2.105, 18.608], [1.918, 4.02, 19.171], [8.772, 7.499, 22.791], [7.104, 4.113, 19.116], [8.775, 0.505, 22.791], [1.941, 0.529, 18.981], [8.773, 3.996, 22.786], [4.67, 9.243, 22.354], [0.662, 9.356, 18.652], [0.671, 9.241, 20.779], [5.643, 1.07, 14.438], [3.212, 4.002, 17.563], [4.45, 2.404, 17.015], [0.714, 3.999, 22.729], [1.724, 5.613, 17.054], [10.203, 1.201, 16.812], [4.617, 0.544, 18.735], [3.199, 9.245, 20.967], [6.823, 7.489, 19.173], [2.312, 0.773, 15.24], [8.369, 4.479, 17.565], [8.451, 2.249, 20.967], [0.715, 0.498, 22.729], [7.337, 7.498, 21.257], [9.541, 4.748, 13.462], [3.523, 7.496, 22.781], [9.922, 9.247, 22.366], [0.53, 5.61, 18.706], [8.45, 9.25, 20.98], [3.195, 5.746, 20.965], [8.519, 0.17, 17.601], [0.678, 2.247, 20.773], [6.966, 9.319, 17.162], [7.108, 0.493, 19.132], [0.669, 5.751, 20.777], [3.202, 2.245, 20.972], [5.964, 4.003, 22.729], [5.822, 2.257, 18.592], [3.524, 0.494, 22.785], [2.844, 7.346, 16.953], [9.848, 0.504, 19.157], [2.018, 9.239, 17.105], [9.365, 6.134, 17.895], [7.338, 0.499, 21.263], [1.564, 7.451, 18.985], [8.449, 5.749, 20.976], [5.963, 7.493, 22.725], [5.639, 9.254, 18.645], [7.334, 3.999, 21.257], [3.164, 0.669, 17.094], [4.67, 2.246, 22.361], [9.299, 3.804, 15.92], [5.924, 2.253, 20.779], [7.415, 2.282, 17.189], [0.714, 7.498, 22.739], [5.924, 9.242, 20.772], [2.086, 3.996, 21.256], [2.087, 0.495, 21.258], [6.141, 0.008, 12.245], [6.215, 7.955, 14.549], [0.449, 3.726, 14.666], [2.751, 7.364, 14.839], [5.741, 5.967, 14.796], [4.647, 4.078, 18.93], [7.898, 2.291, 14.958], [0.396, 0.103, 15.083], [4.555, 9.723, 16.493], [4.217, 5.697, 16.862]]}, "structure_after_r2SCAN": {"cell_angstrom": [10.5, 10.5, 28.0], "elements": "Si O O O O O O Si O Si O O Si O Si Si O O O O O O O Si O Si Si Si O Si O O Si O Si O O O Si Si O O O O O O Si Si O O O O O O Si Si O O O O O Si Si O O O O Si O Si O Si Hf O O Hf O O Hf Hf Hf O O Hf O O Hf O O O O O O Hf Hf O O Hf O O O O O O O O Hf O O Hf O O Hf Hf O O Hf O O O O O O Hf O Hf O O O Hf O O O Hf Hf Hf Hf O O O O O Hf Hf O O Bi O Bi O Bi Bi O O", "tags": "1110101010101110100110010101011000111110100101100001110011010011010000012111122211122211212122121112111211122212212212112221211112122121212122221111111111", "positions_angstrom": [[6.434, 4.148, 11.725], [1.96, 0.242, 11.233], [0.888, 6.455, 12.903], [4.388, 4.452, 6.094], [2.468, 8.357, 12.088], [7.135, 4.186, 6.027], [1.671, 2.87, 11.731], [8.097, 5.47, 6.403], [9.52, 9.176, 17.184], [2.338, 1.19, 5.838], [6.482, 0.952, 9.832], [5.652, 2.505, 7.472], [5.578, 7.488, 9.64], [6.988, 6.692, 9.837], [10.065, 5.777, 12.216], [0.326, 8.301, 8.464], [8.008, 9.45, 11.056], [5.387, 7.601, 8.072], [7.51, 8.94, 7.005], [6.426, 2.597, 12.26], [9.76, 3.936, 18.45], [2.685, 3.723, 7.806], [7.8, 0.941, 7.596], [1.196, 3.932, 10.55], [9.202, 10.196, 5.45], [5.408, 1.445, 12.798], [0.176, 9.542, 5.781], [2.352, 7.11, 13.136], [9.549, 5.746, 5.702], [2.694, 1.659, 11.285], [9.066, 6.976, 11.745], [5.148, 8.707, 5.81], [6.307, 1.23, 8.243], [0.181, 9.492, 7.395], [1.529, 9.203, 11.084], [3.433, 5.973, 12.609], [9.499, 8.145, 9.373], [4.313, 6.748, 10.267], [7.32, 5.242, 9.153], [5.132, 10.328, 6.066], [6.737, 5.131, 12.938], [1.743, 5.409, 5.866], [5.978, 4.854, 8.308], [2.478, 4.907, 10.34], [0.517, 6.892, 7.673], [3.255, 1.896, 9.75], [3.782, 5.479, 11.084], [0.481, 6.482, 6.099], [0.49, 7.967, 5.314], [2.345, 2.781, 5.381], [3.814, 0.568, 5.521], [5.603, 8.969, 10.241], [1.529, 8.663, 9.533], [-0.021, 4.919, 10.872], [2.765, 4.144, 6.236], [6.256, 7.944, 6.741], [7.462, 4.234, 10.423], [4.917, 4.35, 11.152], [8.501, 5.274, 7.978], [3.917, 1.704, 12.295], [6.557, 0.323, 5.403], [7.849, 10.387, 6.334], [6.568, 10.113, 10.79], [-0.003, 9.134, 11.609], [1.267, 0.123, 5.209], [0.918, 2.907, 9.312], [5.297, 0.058, 7.692], [2.272, 2.344, 8.552], [1.971, 1.234, 7.422], [5.749, 4.013, 6.918], [7.004, 6.656, 6.123], [9.211, 8.386, 10.952], [9.759, 2.421, 22.035], [4.202, 7.807, 18.142], [7.964, 0.317, 15.121], [5.557, 6.057, 18.268], [1.753, 2.675, 16.788], [3.361, 4.17, 22.461], [1.919, 7.669, 20.94], [4.51, 5.918, 22.028], [6.066, 9.819, 15.084], [9.994, 1.894, 13.844], [6.661, 5.673, 16.486], [9.758, 5.92, 22.043], [5.759, 5.919, 20.443], [5.801, 0.668, 22.409], [0.375, 2.277, 18.287], [1.761, 4.161, 18.849], [8.61, 7.672, 22.47], [6.96, 4.291, 18.782], [8.613, 0.677, 22.47], [1.8, 0.726, 18.645], [8.611, 4.169, 22.465], [4.508, 9.416, 22.033], [0.507, 9.547, 18.344], [0.509, 9.414, 20.458], [5.514, 1.232, 14.372], [3.076, 4.168, 17.272], [4.302, 2.572, 16.698], [0.552, 4.172, 22.408], [1.602, 5.766, 16.767], [10.123, 1.253, 16.516], [4.465, 0.709, 18.396], [3.037, 9.417, 20.646], [6.685, 7.646, 18.849], [2.182, 0.898, 14.895], [8.26, 4.594, 17.237], [8.288, 2.422, 20.646], [0.553, 0.67, 22.408], [7.174, 7.671, 20.936], [9.556, 4.687, 13.256], [3.361, 7.668, 22.46], [9.76, 9.42, 22.045], [0.375, 5.762, 18.387], [8.288, 9.423, 20.659], [3.033, 5.919, 20.644], [8.372, 0.304, 17.307], [0.516, 2.42, 20.452], [6.83, 9.452, 16.876], [6.947, 0.653, 18.816], [0.507, 5.923, 20.456], [3.04, 2.418, 20.651], [5.802, 4.175, 22.408], [5.678, 2.414, 18.271], [3.362, 0.667, 22.464], [2.702, 7.525, 16.752], [9.688, 0.685, 18.86], [1.84, 9.419, 16.776], [9.243, 6.261, 17.514], [7.176, 0.672, 20.942], [1.41, 7.626, 18.651], [8.286, 5.922, 20.655], [5.801, 7.665, 22.404], [5.48, 9.414, 18.346], [7.172, 4.172, 20.936], [3.036, 0.831, 16.749], [4.508, 2.419, 22.04], [9.312, 3.808, 15.699], [5.762, 2.425, 20.458], [7.308, 2.423, 16.884], [0.552, 7.671, 22.418], [5.762, 9.415, 20.451], [1.923, 4.168, 20.935], [1.925, 0.668, 20.937], [5.996, 0.038, 12.234], [6.102, 8.034, 14.292], [0.49, 3.637, 14.462], [2.687, 7.467, 14.657], [5.568, 6.064, 14.592], [4.5, 4.212, 18.639], [7.878, 2.398, 14.66], [0.287, 0.095, 14.826], [4.409, 9.806, 16.207], [4.101, 5.872, 16.622]]}, "run_times": ["melt and quench of 2 cells with the learned potential PET-MAD, 64 runs (154 atoms): 1,754 to 5,091 s each on 4 vCPUs (AMD EPYC, Intel Xeon).", "r²SCAN relaxation, 128 runs (154 atoms): 95 to 1,143 s each on 16 vCPUs (AMD EPYC, Intel Xeon).", "HSE06 single point, 4 runs (154 atoms): 344 to 1,081 s each on 16 vCPUs (AMD EPYC, Intel Xeon)."]}